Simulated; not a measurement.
{"step": "Mo(CH2CHCH2)Cp(CO)2* → Mo(CH2CHCH)Cp(CO)2* + H*", "covered_by": "NH*, 8 in the cell, or 4.6 a nm²", "abbreviations": {"Cp": "cyclopentadienyl, C5H5"}, "face": "Mo(110)", "about": "Part of a network of reactions for the thermal atomic layer deposition of Mo on itself. The slab was cut from the crystal at rev-vdW-DF2's lattice (a = 3.149 Å), and is 6.7 Å thick, with its lowest 50% of atoms held. In rev-vdW-DF2's tests of this slab with Cl, CO and an adatom, a finer k-mesh than the energies' moved an energy of adsorption by up to 0.03 eV (1.5%), a wider cell (where the site was the same) by 0.02 eV (0.8%), and more held layers by 0.02 eV (0.9%), where the percentages are of those energies' mean size. ", "method": "Plane-wave PAW DFT in our DFT code. rev-vdW-DF2 made the structures and vibrations, from starts that learned potentials proposed, and r²SCAN+rVV10, optB88-vdW and RPBE are single points on those structures. optB88-vdW is close kin to rev-vdW-DF2, so their agreement shows little. RPBE has no dispersion, so it binds large fragments too weakly, to the slab and to each other. A star marks what is adsorbed. Energies are electronic, with no zero-point energy unless they say so. PET-MAD ran with D3 dispersion. The slab is Mo100, with its lowest 50 atoms held, in a cell of 1.75 nm² by 25 Å, with a dipole correction. Its k-mesh is 2×2 shifted for structures and 3×3 for energies, which are extrapolated from a Gaussian smearing of 0.2 eV. Each energy had a search for lower electronic states. rev-vdW-DF2's also tested for a magnet, and the other methods have spin only where it found one. In a bond or a structure the slab's atoms are marked (s) and the layer's (l), and z is from the slab's highest atom under the layer alone. Atoms count as bonded within 1.22 times the sum of their covalent radii plus 0.1 Å, and hollows of different stacking aren't told apart. Wavenumbers are with the slab held still, so by the reduced mass the stretch of a bond to one of its atoms is too low, by up to about half where that atom is much the lighter. The layer is held still too, so the stretch of a heavy atom's bond to one of its light atoms can be several times too low. The layer's copies are spectators, and whatever the equation names is added to them. Every structure has that same count, which stay whole on the slab but are arranged anew, and its energy is taken against the layer alone, as its own search arranged it, which needn't be the lowest way. What is added can squeeze the spectators into the rest of a small cell, which can cost more than on a wide face at this coverage. Only a metal atom that is added, bare or in a complex, may bond to spectators, and not if one of its ligands is their like. Any other bond to one counts as another species, and so as another step. Whether such a layer would form, or last at a process's temperature, isn't tested here. Each reactant and product is at its lowest found, in a cell of its own with the whole layer. But Mo(CH2CHCH2)Cp(CO)2* was sought by landing the free molecule, so a lower form may lie behind a barrier. A path may pass through such a form, and the values still count from the given one.", "the_layer_alone_in_rev-vdW-DF2": {"copies_by_their_bonds": {"N to 3 Mo": 6, "N to 4 Mo": 2}}, "search": "The learned potential PET-MAD began 18 scans and 40 guesses with the bonds half made, tried tops in 64 further arrangements of the spectators, and refined the lowest. DFT tried 4 of its lowest paths, and a lower one may exist. Moves between sites, of the spectators too, are taken to be faster than the step.", "known_errors": ["Against 15 barriers of small molecules on Ru, Rh, Ir and NiAl, derived from measurements (three are those of functionals that match molecular beams, one of them RPBE), the mean absolute error was 0.41 eV (46% of the mean size) in rev-vdW-DF2, 0.50 (55%) in r²SCAN+rVV10, 0.35 (39%) in optB88-vdW and 0.16 (18%) in RPBE. On average rev-vdW-DF2 put the 7 from the gas 0.56 eV (77%) too low, the 5 splittings on the surface 0.29 eV (31%) too low and the 3 recombinations 0.28 eV (22%) too high. In rev-vdW-DF2, 29 differences between them of over 0.2 eV (0.87 on average) were 58% off, and 86% had the right sign. So rev-vdW-DF2 missed our pass mark (0.2 eV and 25%, with differences under 50% off and 85% right in sign). RPBE met it. Trends between faces are barely tested. No measured case had a halogen, a precursor or a large ligand, or was on Mo or a silicide.", "In all 26 whole reactions that were checked against tabulated enthalpies (of metal halides, carbonyls and RuO₄), all four methods put the way from the gaseous precursor to the film too far uphill, by a mean 1.6 to 1.9 eV a molecule (47% to 57% of the mean size). Their spread doesn't show this error, and how it's shared among the steps is unknown.", "That check is of clean faces. Among spectators only two values were checked, water's binding among O on Ru and CO's barrier to burning among O on Rh (with 0.44 of a layer, against the measured 0.5), and the mean absolute error was 0.18 eV (20% of the mean size) in rev-vdW-DF2, 0.33 (37%) in r²SCAN+rVV10, 0.18 (21%) in optB88-vdW and 0.27 (30%) in RPBE. These are too few for a pass.", "A lower arrangement may exist. A fragment that is no step's reactant has seldom had such a start.", "Of 161 random states and tops on covered faces, a search twice as long from another seed found one lower by over 0.1 eV for 29 (18%), by 1.12 eV at most, and only a higher one for 25. It found one for 1 of the 2 that had none.", "In 14 random cases with no spin in the narrower cells, VASP's r²SCAN+rVV10 gave the saddles' heights over their two ends within 0.008 eV of this program's on average (1.0% of their mean size), and 0.04 eV at worst."], "outcome": "The top is a saddle that was converged on DFT's forces, with a negative curvature along its mode. DFT relaxations from its two sides gave the structures before and after it. Those could stop at 0.05 eV/Å, so either may be a shelf and no true minimum.", "top_above_the_reactants_eV": {"covered": {"r²SCAN+rVV10": 1.25, "optB88-vdW": 1.19, "RPBE": 1.11}, "clean": {"rev-vdW-DF2": 0.46, "r²SCAN+rVV10": 0.46, "optB88-vdW": 0.51, "RPBE": 0.54}}, "top_above_the_free_molecule_eV": {"covered": {"r²SCAN+rVV10": -4.0, "optB88-vdW": -3.27, "RPBE": -0.64, "signs": "agree"}, "clean": {"rev-vdW-DF2": -4.71, "r²SCAN+rVV10": -5.28, "optB88-vdW": -4.35, "RPBE": -1.79}}, "rise_of_the_top_from_the_clean_face_eV": {"r²SCAN+rVV10": 1.28, "optB88-vdW": 1.07, "signs": "agree"}, "entrance": "PET-MAD pressed the molecule through the layer onto the slab and lifted it off in several ways, and DFT relaxed only the highest point of the lowest one or two, with the height of its centre held and springs that keep its bonds from stretching far, which can raise it. A point whose layer then moved by over 0.8 Å is passed over, so the easiest way in may be lower. It lay 3.9 Å from the slab, and at -0.33 eV against the free molecule in rev-vdW-DF2. So no clear barrier over the gas was seen, but the potential may hide one further in. The layer moved by up to 0.3 Å in that relaxation, so a point further in may lie higher.", "rates": {"about": "By transition-state theory, at kT/h over the highest in free energy of the top and the two sides, with no tunnelling, diffusion or count of equivalent paths. Where two fragments meet, a constant is per site, and is to be multiplied by both coverages. The adsorbate's atoms vibrate harmonically on a rigid slab, with imaginary modes and those under 50 cm⁻¹ raised to that, which understates the entropy of what is loosely bound. They leave out the layer's own vibrations and the entropy of its arrangements. The products apart have no energy here, so no rise to them is counted.", "°C": [200, 300, 400], "forward": {"rev-vdW-DF2_zero_point_change_to_the_top_eV": -0.12, "rev-vdW-DF2_prefactor_over_the_top_at_300_°C_per_s": "1.2e+13", "log10_rate_constant_per_s": {"rev-vdW-DF2": [2.0, 4.0, 5.4], "r²SCAN+rVV10": [1.0, 3.2, 4.7], "optB88-vdW": [1.6, 3.7, 5.1], "RPBE": [2.5, 4.4, 5.8], "range": [1.5, 1.2], "range_without_RPBE": [1.0, 0.8, 0.7]}}, "from_the_gas": {"about": "Of an ideal gas that is trapped at every collision, and then either leaves or takes this step, on 15 sites a nm². It assumes a free way to where the path begins, which may be a ready hole in the layer, so the real chance may be orders of magnitude lower.", "collisions_per_site_and_s_at_10_Pa": [5000.0, 4600.0, 4200.0], "log10_chance_per_collision_if_the_way_in_is_free": {"rev-vdW-DF2": [0.0, 0.0, 0.0], "r²SCAN+rVV10": [0.0, 0.0, 0.0], "optB88-vdW": [0.0, 0.0, 0.0], "RPBE": [0.0, -0.2, -0.9], "range": [0.0, 0.2, 0.9], "range_without_RPBE": [0.0, 0.0, 0.0]}}}, "in_rev-vdW-DF2": {"apart": {"Mo(CH2CHCH2)Cp(CO)2*": "Mo to 4 Mo; C to 3 Mo (×3); H to 1 Mo; C to 1 Mo; C to 2 Mo; O to 2 Mo (×2)"}, "along_the_path": {"before": {"eV_against_the_top_on_the_structures_mesh": -0.47, "parting_C7–H8_Å": 1.13, "bonded": "Mo to 4 Mo; C to 3 Mo (×3); H to 1 Mo; C to 1 Mo; C to 2 Mo; O to 1 Mo; O to 2 Mo"}, "top": {"eV_against_the_top_on_the_structures_mesh": 0.0, "parting_C7–H8_Å": 1.57, "bonded": "Mo to 4 Mo; C to 3 Mo (×3); H to 1 Mo (×2); C to 1 Mo; C to 2 Mo; O to 1 Mo; O to 2 Mo"}, "after": {"eV_against_the_top_on_the_structures_mesh": -0.76, "parting_C7–H8_Å": 2.79, "bonded": "Mo to 4 Mo; C to 3 Mo (×4); H to 1 Mo; C to 1 Mo; H to 3 Mo; O to 1 Mo; O to 2 Mo"}}, "at_the_top": {"bonds_to_the_slab_Å": {"Mo1–Mo(s)": [2.68, 2.93, 3.14, 3.22], "C2–Mo(s)": [2.29, 2.39, 2.5], "H3–Mo(s)": [2.08], "C5–Mo(s)": [2.29], "C7–Mo(s)": [2.14, 2.38], "H8–Mo(s)": [1.83], "C20–Mo(s)": [2.19, 2.23, 2.37], "O21–Mo(s)": [2.08], "C22–Mo(s)": [2.09, 2.28, 2.39], "O23–Mo(s)": [2.15, 2.3]}, "own_bonds_Å": {"Mo1–C5": 2.69, "C2–C5": 1.5, "C5–C7": 1.44, "Mo1–C10": 2.41, "Mo1–C12": 2.37, "C10–C12": 1.42, "Mo1–C14": 2.34, "C12–C14": 1.43, "Mo1–C16": 2.38, "C14–C16": 1.43, "Mo1–C18": 2.42, "C10–C18": 1.43, "C16–C18": 1.42, "Mo1–C20": 2.07, "C20–O21": 1.32, "Mo1–C22": 2.08, "C22–O23": 1.37}, "bader_charge_e": -2.95, "bader_charges_e": {"C2": -0.42, "C5": -0.25, "C7": -0.45, "C10": -0.14, "C12": -0.1, "C14": -0.12, "C16": -0.1, "C18": -0.14, "C20": -0.12, "O21": -1.09, "C22": -0.27, "O23": -1.08}, "work_function_eV": {"the_layer_alone": 3.69, "with_it": 3.3}, "wavenumbers_cm-1": "1041i 52 84 90 106 132 159 171 184 236 261 271 277 306 309 329 343 354 364 407 408 411 445 478 522 529 576 580 588 611 689 713 786 806 814 820 826 839 901 914 937 996 1000 1008 1020 1037 1051 1054 1103 1117 1139 1180 1247 1268 1315 1355 1356 1415 1427 1551 2375 2846 2949 3100 3125 3137 3142 3158 3162", "to_the_nearest_spectators_Å": ["C20–N(l) 2.93", "O23–N(l) 3.02", "O23–N(l) 3.20"], "structure_Å": "Mo1 0.00 0.00 2.22; C2 -1.60 -3.37 1.65; H3 -2.54 -3.99 1.91; H4 -0.77 -3.90 2.17; C5 -1.80 -2.00 2.22; H6 -1.49 -1.88 3.25; C7 -2.95 -1.28 1.75; H8 -3.92 -2.47 1.44; H9 -3.30 -0.47 2.40; C10 0.40 -0.92 4.41; H11 0.42 -2.00 4.57; C12 1.51 -0.12 4.04; H13 2.52 -0.46 3.87; C14 1.05 1.23 3.91; H15 1.64 2.09 3.60; C16 -0.34 1.25 4.22; H17 -0.97 2.13 4.19; C18 -0.75 -0.07 4.52; H19 -1.76 -0.37 4.78; C20 -0.66 1.83 1.51; O21 -0.64 3.05 2.01; C22 1.87 -0.15 1.32; O23 3.19 -0.09 1.69; Mo(s) -1.30 -1.48 0.04; Mo(s) -2.13 1.08 0.06; Mo(s) 1.38 -1.59 -0.11; Mo(s) 0.63 1.08 -0.15; Mo(s) -3.10 -4.02 -0.09; Mo(s) -0.43 -4.07 -0.19; Mo(s) -4.08 -1.45 -0.06; Mo(s) -0.39 3.66 0.04; Mo(s) 3.30 1.20 -0.04; Mo(s) 4.08 -1.40 0.02; N(l) -3.56 2.09 1.23; N(l) 3.57 2.87 1.20; N(l) 5.43 -2.33 1.27"}}, "doubts": ["Some of these results are doubtful; see the notes after them."], "notes_on_the_results": {"doubts": ["On PET-MAD 19 of 112 starts of Mo(CH2CHCH2)Cp(CO)2* on the clean face broke up, so it may split as it lands. Its state is only the lowest that stayed whole."]}, "run_times": ["a search for a fragment's layers with the learned potential PET-MAD (158 atoms): 1,638 s on 16 vCPUs (AMD EPYC).", "anneals by molecular dynamics, and relaxations with a learned potential, and not DFT (116 atoms): 90 s on one shared H100.", "relaxations with a learned potential, and not DFT (116 atoms): 1 s on one shared H100.", "rev-vdW-DF2 relaxation of a slab in our DFT code, 4 runs (116 atoms): 128 to 155 s each on 16 vCPUs (AMD EPYC).", "rev-vdW-DF2 single point on a slab in our DFT code, with a search for lower electronic states, 3 runs (116 atoms): 83 to 622 s each on 16 vCPUs (AMD EPYC).", "a search for a fragment's poses with the learned potential PET-MAD (123 atoms): 1,533 s on 16 vCPUs (AMD EPYC).", "a search for a step's saddles with the learned potential PET-MAD, 2 runs (123 to 139 atoms): 2,184 to 2,216 s each on 16 vCPUs (AMD EPYC).", "a search for a fragment's poses among spectators with the learned potential PET-MAD (139 atoms): 2,798 s on 16 vCPUs (AMD EPYC).", "rev-vdW-DF2 search for a saddle and its ends in our DFT code, with the learned potential PET-MAD choosing the steps (139 atoms): 5,802 s on 16 vCPUs (Intel Xeon).", "r²SCAN+rVV10 single point on a slab in our DFT code, with a search for lower electronic states, 2 runs (116 to 139 atoms): 328 to 386 s each on 16 vCPUs (AMD EPYC).", "optB88-vdW single point on a slab in our DFT code, with a search for lower electronic states, 2 runs (116 to 139 atoms): 113 to 137 s each on 16 vCPUs (AMD EPYC).", "RPBE single point on a slab in our DFT code, with a search for lower electronic states, 2 runs (116 to 139 atoms): 105 to 113 s each on 16 vCPUs (AMD EPYC).", "a run of our DFT code that needed more memory (139 atoms): 1,375 s on 16 vCPUs (Intel Xeon).", "rev-vdW-DF2 single point on a slab in our DFT code, with a search for lower electronic states (139 atoms): 1,074 s on 32 vCPUs (Intel Xeon).", "rev-vdW-DF2 force constants of an adsorbate by finite differences in our DFT code, 4 runs (139 atoms): 1,598 to 6,334 s each on 16 vCPUs (AMD EPYC, Intel Xeon)."]}